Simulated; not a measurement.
{"formula": "NiSbSe4", "space_group": "P2/m", "property": "relaxed structure and formation energy", "method": {"name": "r²SCAN+rVV10", "program": "dft", "known_error": "On layered crystals in our tests, it missed measured formation enthalpies by 0.08 eV per atom and volumes by 1.9% on average. Its competing phases and elements may have used any of our builds. Put on one zero, their energies agreed within 0.13 meV per atom in nine of ten, but about one magnetic run in fifty ended in another state."}, "notes": ["A learned potential took the relaxation's first steps, and DFT finished it. No distortion of lower symmetry was looked for, except any that an order of spins or orbitals brings, so the crystal may be unstable against one.", "The values with spin–orbit coupling rest on a further run, with no atom moved and the spins started along c. All the others leave it out.", "The hull is built from a list of measured and predicted phases of these elements, in the same method. Most of those were relaxed by a learned potential and then loosely by DFT, which in a few left the potential's cell as it was.", "In our tests the cohesive energies of 22 transition metals missed by 0.4 eV per atom on average, and a compound carries its elements' errors in proportion.", "The states at the Fermi level are averaged over about 0.1 eV.", "A label such as Se1 counts that element's sites, in the structure's order.", "The formation energy is relative to ferromagnetic fcc Ni, rhombohedral Sb and trigonal Se.", "Our list of phases has no other structure of this formula, so none was compared.", "Without a U, r²SCAN+rVV10 can turn an insulating sulfide or selenide with moments into a metal, as r²SCAN did GaV₄S₈ in our tests, though most such metals had no gap in HSE06 either."], "caution": "Some of these results are doubtful; see the notes after them.", "structure": {"cell": {"a": 6.298, "b": 3.669, "c": 6.246, "beta": 108.14}, "sites": [["Ni", "1a", 0, 0, 0], ["Sb", "1e", 0.5, 0.5, 0], ["Se", "2m", 0.2227, 0, 0.7435], ["Se", "2n", 0.2117, 0.5, 0.2354]], "relaxed_in": "r²SCAN+rVV10", "before_relaxation": {"source": "a calculated one from the Alexandria database", "space_group": "P2/m", "cell": {"a": 6.364, "b": 3.729, "c": 6.419, "beta": 106.17}, "sites": [["Ni", "1a", 0, 0, 0], ["Sb", "1e", 0.5, 0.5, 0], ["Se", "2m", 0.2275, 0, 0.7504], ["Se", "2n", 0.1947, 0.5, 0.2245]]}}, "values": {"formation_energy_eV_per_atom": -0.211, "energy_above_hull_meV_per_atom": 83, "cohesive_energy_eV_per_atom": 3.3, "band_gap_eV": 0.0, "states_at_fermi_level_per_eV_per_atom": 0.33, "unenhanced_sommerfeld_coefficient_mJ_per_K2_per_mol_of_atoms": 0.77, "density_g_per_cm3": 6.01, "volume_Å3_per_atom": 22.86, "magnetic_order": "antiferromagnetic", "kind_of_order_is_decided_in_this_method": false, "net_moment_μB_per_formula_unit": 0.0, "formation_energy_with_spin_orbit_eV_per_atom": -0.208, "band_gap_with_spin_orbit_eV": 0.0, "states_at_fermi_level_with_spin_orbit_per_eV_per_atom": 0.32, "dimensions_of_bonding": 2, "is_polar": false, "nearest_neighbours_Å": {"Ni–Se": 2.44, "Sb–Se": 2.67}, "neighbours": {"Ni": "6 Se (2 at 2.44 and 4 at 2.47 Å) [NiSe₆ octahedron, angles 84 to 96°]", "Sb": "6 Se (2 at 2.67 and 4 at 2.69 Å) [SbSe₆ octahedron, angles 84 to 96°]", "Se1": "1 Ni at 2.44 Å and 2 Sb at 2.69 Å", "Se2": "2 Ni at 2.47 Å and 1 Sb at 2.67 Å"}, "shortest_distances_of_other_pairs_Å": {"Ni–Sb": 3.64, "Ni–Ni": 3.67, "Sb–Sb": 3.67}, "lowest_mixture_of_other_formulas": [{"formula": "NiSe2", "space_group": "Pa-3", "share_of_atoms": 0.5, "formation_energy_eV_per_atom": -0.346, "structure_is_from": "the Materials Project"}, {"formula": "SbSe2", "space_group": "C2/m", "share_of_atoms": 0.5, "formation_energy_eV_per_atom": -0.242, "structure_is_by_analogy": true}], "energy_above_that_mixture_meV_per_atom": 83}, "notes_on_the_results": {"notes": ["Through its 6 Se, Ni shares edges with 2 Ni and 4 Sb. Through its 6 Se, Sb shares edges with 4 Ni and 2 Sb.", "The strongest bonds, judged by their lengths, form layers, and the shortest contact between those is Se–Se at 3.44 Å.", "The magnetic order is undecided, since the lowest states are too close to rank with confidence. DFT often gives a metal weak moments that the real one lacks, so this one's may not be real."]}, "run_times": {"relaxation_and_ground_state": ["The learned potential PET-OMat, first guess at the structure, which DFT may not use (6 atoms): 7 s on 4 vCPUs (AMD EPYC).", "r²SCAN+rVV10 single point, 2 runs (6 atoms): 6 s (240 k-points, light settings) and 9 s (60 k-points, spin-polarised) on 4 vCPUs (Intel Xeon).", "r²SCAN+rVV10 single point, 18 runs (spin-polarised, light settings): from 6 s (6 atoms, 240 k-points) to 33 s (24 atoms, 72 k-points) on 16 vCPUs, summing to 3.2 min.", "r²SCAN+rVV10 relaxation, 6 runs (spin-polarised): from 28 s (6 atoms, 250 k-points, 9 steps) to 59 s (12 atoms, 384 k-points, 5 steps) on 16 vCPUs (AMD EPYC), summing to 4.4 min.", "r²SCAN+rVV10 single point with band energies (12 atoms, 384 k-points, bands at 239 k-points, spin-polarised): 59 s on 16 vCPUs (AMD EPYC).", "r²SCAN+rVV10 single point with density of states (12 atoms, 4×4×4 k-mesh, 8×8×8 k-mesh for the density of states, spin-polarised): 19 s on 16 vCPUs (AMD EPYC).", "r²SCAN+rVV10+SOC single point with density of states (12 atoms, 4×4×4 k-mesh, 8×8×8 k-mesh for the density of states): 70 s on 16 vCPUs (AMD EPYC).", "Together these used 2.7 vCPU-hours."]}}